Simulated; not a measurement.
{"material": "amorphous SiO₂/largely crystalline HfO₂ with an oxide layer of 50% C and 50% Ta", "family": "dipole layers between amorphous silica and largely crystalline hafnia", "design": {"dopant": "Ta", "codopant": "C", "share": 50}, "added_cations_1e14_per_cm2": {"C": 3.63, "Ta": 3.63}, "method": "Learned potentials made this structure. NEP89 quenched the two films, and PET-MAD relaxed them, and then, with every mass set to 25 u, melted the middle of the stack at 5000 K, held it at 3200 K for 4.5 ps, cooled it to 1400 K in 9 ps and then to 100 K, and relaxed it. r²SCAN at 500 eV (PAW, Γ point, dipole correction) then relaxed it for up to 12 steps, towards 0.12 eV/Å. Atoms tagged 0 stayed where the potentials put them, and those tagged 2 moved as one body. The undoped stacks' and crystalline oxides' values were calculated beforehand in the DFT code, with the same PAW files. A threshold shift is the vacuum step of a blank, which is the same stack with a layer of HfO₂, less this stack's. In trials with C alone, no chain of bonds joined the silica to the hafnia in 12 of 16 cells. The shift of such a cell is that of two separate faces with the oxide between them, and not of a bonded gate stack. About half of the carbon was free CO₂.", "check_against_measurements": "This method missed its check: for six elements, differences between mean shifts were 0.32 V off, where 0.25 was allowed and predicting no change gives 0.44. That supports a large change's direction, and not its size. The other quantities are unchecked.", "limits": "There is no silicon channel, gate metal or fixed charge, and the layer was put at the interface by hand. The potentials have no explicit long-range electrostatics. PET-MAD's energies favour large dipoles more than r²SCAN's do, so it probably exaggerates differences between layers. The slab's free faces can set its gap. The melt's height is fixed by an assumed volume for each oxide, which the added thickness mostly repeats.", "note": "This is one small glass. Its step scatters from glass to glass by 0.6 to 1.2 V, depending on the layer, so only the mean of many is a prediction. A state's shares are as the DFT code divides it among the atoms, and another division would give other shares.", "zero_of_the_shifts": "The blank only adds HfO₂ to HfO₂, which should shift nothing, yet its vacuum step lies 0.26 ± 0.05 V from that of the stack with no layer, for an unknown cause. So the zero of these shifts is unsure by about that much, and those from the blank were mostly more negative than the measured ones.", "threshold_shift_of_all_cells_V": {"mean": -0.28, "standard_error": 0.088, "cells": 122, "mean_from_the_stack_with_no_layer": -0.017}, "r2SCAN": {"vacuum_step_hafnia_less_silica_eV": -0.991, "slab_gap_eV": 4.015, "highest_filled_state_shares": {"O": 0.96, "Si": 0.0, "Hf": 0.04, "C": 0.0, "Ta": 0.0}, "lowest_empty_state_shares": {"O": 0.4, "Si": 0.0, "Hf": 0.32, "C": 0.0, "Ta": 0.27}, "threshold_shift_V": -0.154, "largest_force_left_eV_per_angstrom": 0.534, "dopants": {"C": {"effective_coordination_number": 2.23, "oxygen_bond_angstrom": 1.19, "share_of_its_oxygens_on_Si": 0.0, "share_of_its_oxygens_on_Hf": 0.33}, "Ta": {"effective_coordination_number": 4.45, "oxygen_bond_angstrom": 1.904, "share_of_its_oxygens_on_Si": 0.0, "share_of_its_oxygens_on_Hf": 0.94}}, "Si_O_Si_bridges": 47, "oxygens_on_one_Si": 2, "O_O_bonds": 0}, "structure_from_the_learned_potentials": {"cell_angstrom": [10.5, 10.5, 30.0], "elements": "O O O O O O O O O Si O O Si Si O Si Si Si O O O O O O O Si O O O O O Si O O O O O O O O O O Si Si Si O Si O O O Si O O O Si Si O O Si Si Si O Si O Si Si O O Si O Si Si O Hf O O Hf Hf Hf O O Hf Hf O O O O Hf O O O O Hf Hf Hf Hf Hf O O O O Hf Hf O O O Hf O Hf O O O Hf Hf O O Hf O O Hf O Hf O O O Hf Hf O O O O O O Hf O O O O O O O O O O O C O Ta O O O O C O C O O C Ta O Ta Ta O O O O O O O O", "tags": "01101110110101000101001000100111001000011100110111111101000100000100111121112212122111121122111111222112222212221121222222121221111122122212111111111111111111111111111111", "positions_angstrom": [[2.528, 2.356, 7.723], [2.741, 8.03, 11.04], [9.495, 0.616, 10.518], [9.384, 2.866, 5.45], [2.717, 2.628, 12.239], [0.943, 4.505, 11.481], [10.196, 7.971, 13.523], [5.701, 1.542, 8.108], [4.146, 1.994, 10.164], [1.648, 7.922, 9.847], [9.777, 0.232, 5.72], [0.686, 6.748, 10.325], [1.121, 2.605, 8.497], [9.455, 1.193, 12.055], [4.651, 5.591, 5.18], [5.046, 5.304, 8.334], [5.757, 1.38, 6.495], [9.855, 9.694, 9.796], [10.267, 6.33, 7.536], [8.051, 1.919, 12.467], [6.161, 8.542, 7.838], [0.676, 4.146, 8.34], [5.02, 8.565, 12.278], [8.3, 8.687, 6.168], [2.06, 7.514, 8.321], [2.782, 2.344, 6.104], [3.346, 0.074, 11.774], [6.246, 7.569, 5.395], [6.214, 5.723, 7.303], [9.3, 8.579, 10.887], [0.951, 9.385, 9.774], [10.334, 5.56, 10.969], [2.756, 3.814, 5.416], [6.211, 10.37, 6.021], [6.751, 2.111, 10.334], [10.495, 1.789, 7.655], [9.468, 9.701, 8.174], [2.093, 6.323, 6.011], [4.251, 1.66, 5.882], [4.552, 9.262, 9.763], [1.305, 2.261, 10.044], [6.721, 7.982, 10.345], [6.706, 8.83, 6.341], [8.045, 3.649, 6.036], [3.88, 9.146, 11.252], [6.829, 10.295, 11.633], [3.29, 5.213, 5.999], [7.631, 8.026, 12.791], [0.115, 2.251, 12.334], [4.8, 6.647, 9.207], [3.862, 1.615, 11.709], [5.495, 4.041, 9.198], [4.881, 5.515, 12.975], [9.337, 6.131, 12.078], [1.117, 7.121, 7.05], [6.702, 1.398, 11.767], [1.428, 1.684, 5.455], [7.371, 4.934, 5.208], [9.78, 4.975, 8.302], [1.295, 2.936, 11.518], [6.162, 5.963, 5.697], [6.855, 2.518, 6.06], [9.676, 9.382, 6.603], [8.59, 4.231, 7.476], [10.389, 1.69, 6.024], [5.554, 8.087, 9.231], [3.717, 4.89, 7.529], [0.492, 8.458, 6.358], [6.578, 8.709, 11.785], [9.303, 5.045, 9.826], [5.492, 2.446, 9.4], [9.168, 7.726, 12.305], [3.521, 9.135, 24.82], [1.292, 0.422, 17.104], [10.219, 2.516, 20.627], [8.972, 7.708, 17.289], [1.772, 2.735, 24.39], [1.773, 7.984, 24.387], [10.248, 9.578, 14.644], [7.024, 6.694, 24.756], [7.615, 2.559, 20.527], [3.521, 5.32, 23.289], [5.272, 7.983, 24.388], [3.574, 8.942, 19.355], [5.178, 3.565, 20.004], [5.261, 0.666, 19.087], [7.236, 5.307, 21.084], [0.026, 0.07, 23.289], [8.682, 8.988, 19.736], [0.774, 2.342, 17.044], [0.02, 3.885, 24.813], [5.271, 9.45, 23.0], [1.86, 5.597, 20.411], [1.896, 9.538, 20.21], [5.161, 5.535, 19.931], [8.809, 0.844, 20.597], [5.695, 1.781, 20.613], [7.023, 0.171, 21.218], [0.023, 6.696, 24.756], [3.523, 1.445, 24.762], [1.773, 4.199, 22.998], [8.369, 5.692, 17.402], [3.249, 6.491, 16.869], [8.774, 9.454, 22.996], [1.774, 1.472, 22.808], [8.775, 6.725, 22.802], [8.772, 2.733, 24.382], [0.023, 9.137, 24.814], [8.89, 4.182, 20.324], [7.019, 3.883, 24.809], [5.269, 1.471, 22.802], [7.023, 1.444, 24.753], [7.89, 7.354, 20.733], [0.261, 7.463, 18.321], [5.272, 6.722, 22.804], [6.614, 9.566, 17.475], [5.27, 2.734, 24.383], [8.772, 4.202, 22.995], [8.778, 1.474, 22.8], [0.022, 5.319, 23.288], [1.775, 6.721, 22.804], [7.022, 0.067, 23.287], [4.446, 8.053, 16.936], [3.522, 3.886, 24.815], [0.851, 5.366, 18.575], [7.021, 5.319, 23.287], [3.522, 0.068, 23.293], [6.178, 7.356, 19.932], [2.16, 4.74, 16.228], [1.231, 7.562, 20.138], [3.652, 5.598, 21.247], [9.567, 10.169, 16.448], [1.775, 9.448, 22.996], [8.774, 7.986, 24.384], [8.922, 6.314, 19.389], [3.522, 6.694, 24.759], [0.022, 1.444, 24.759], [5.27, 4.2, 22.993], [0.212, 0.068, 21.172], [7.023, 9.135, 24.813], [3.129, 0.443, 21.185], [2.238, 3.529, 20.278], [9.4, 2.54, 14.959], [5.053, 10.477, 15.003], [6.98, 5.503, 15.858], [4.154, 6.073, 13.667], [6.255, 5.397, 17.916], [0.646, 4.207, 17.039], [3.486, 5.925, 18.769], [8.656, 0.831, 18.62], [3.276, 0.171, 17.155], [8.959, 4.016, 18.334], [6.179, 10.283, 14.86], [1.735, 0.968, 19.201], [8.264, 2.553, 15.182], [9.816, 5.172, 16.137], [3.412, 6.647, 14.367], [5.962, 5.343, 16.619], [1.564, 1.931, 20.78], [7.133, 2.555, 15.431], [4.594, 9.696, 17.993], [8.383, 9.632, 17.895], [1.493, 7.407, 16.847], [4.807, 5.17, 16.199], [7.313, 10.091, 14.694], [0.02, 5.142, 21.194], [0.687, 9.435, 18.452], [5.288, 1.754, 12.507], [1.416, 10.282, 15.216], [9.651, 0.041, 13.125]]}, "structure_after_r2SCAN": {"cell_angstrom": [10.5, 10.5, 30.0], "elements": "O O O O O O O O O Si O O Si Si O Si Si Si O O O O O O O Si O O O O O Si O O O O O O O O O O Si Si Si O Si O O O Si O O O Si Si O O Si Si Si O Si O Si Si O O Si O Si Si O Hf O O Hf Hf Hf O O Hf Hf O O O O Hf O O O O Hf Hf Hf Hf Hf O O O O Hf Hf O O O Hf O Hf O O O Hf Hf O O Hf O O Hf O Hf O O O Hf Hf O O O O O O Hf O O O O O O O O O O O C O Ta O O O O C O C O O C Ta O Ta Ta O O O O O O O O", "tags": "01101110110101000101001000100111001000011100110111111101000100000100111121112212122111121122111111222112222212221121222222121221111122122212111111111111111111111111111111", "positions_angstrom": [[2.528, 2.356, 7.723], [2.73, 8.017, 11.036], [9.502, 0.568, 10.64], [9.384, 2.866, 5.45], [2.672, 2.572, 12.249], [0.955, 4.496, 11.452], [10.197, 8.036, 13.541], [5.701, 1.542, 8.108], [4.134, 1.991, 10.174], [1.641, 7.917, 9.845], [9.777, 0.232, 5.72], [0.682, 6.742, 10.313], [1.121, 2.605, 8.497], [9.43, 1.184, 12.178], [4.651, 5.591, 5.18], [5.046, 5.304, 8.334], [5.757, 1.38, 6.495], [9.85, 9.694, 9.819], [10.267, 6.33, 7.536], [8.003, 1.886, 12.527], [6.161, 8.542, 7.838], [0.676, 4.146, 8.34], [5.022, 8.515, 12.262], [8.3, 8.687, 6.168], [2.06, 7.514, 8.321], [2.782, 2.344, 6.104], [3.337, 0.041, 11.768], [6.246, 7.569, 5.395], [6.214, 5.723, 7.303], [9.304, 8.559, 10.896], [0.944, 9.381, 9.778], [10.338, 5.559, 10.971], [2.756, 3.814, 5.416], [6.211, 10.37, 6.021], [6.725, 2.09, 10.367], [10.495, 1.789, 7.655], [9.468, 9.701, 8.174], [2.093, 6.323, 6.011], [4.251, 1.66, 5.882], [4.56, 9.247, 9.769], [1.273, 2.244, 10.045], [6.737, 7.971, 10.338], [6.706, 8.83, 6.341], [8.045, 3.649, 6.036], [3.881, 9.115, 11.252], [6.809, 10.272, 11.641], [3.29, 5.213, 5.999], [7.635, 8.015, 12.799], [0.057, 2.299, 12.353], [4.802, 6.645, 9.207], [3.834, 1.588, 11.71], [5.488, 4.029, 9.19], [4.191, 5.294, 13.144], [9.375, 6.139, 12.106], [1.117, 7.121, 7.05], [6.674, 1.374, 11.802], [1.428, 1.684, 5.455], [7.371, 4.934, 5.208], [9.78, 4.975, 8.302], [1.262, 2.919, 11.522], [6.162, 5.963, 5.697], [6.855, 2.518, 6.06], [9.676, 9.382, 6.603], [8.59, 4.231, 7.476], [10.389, 1.69, 6.024], [5.564, 8.078, 9.232], [3.717, 4.89, 7.529], [0.492, 8.458, 6.358], [6.58, 8.683, 11.786], [9.299, 5.052, 9.827], [5.485, 2.435, 9.412], [9.18, 7.732, 12.328], [3.568, 8.74, 25.259], [1.535, 0.08, 17.536], [10.264, 2.113, 21.053], [8.966, 7.231, 17.721], [1.819, 2.34, 24.829], [1.819, 7.589, 24.826], [10.154, 9.522, 14.834], [7.07, 6.3, 25.195], [7.674, 2.137, 20.902], [3.568, 4.925, 23.728], [5.319, 7.588, 24.827], [3.571, 8.553, 19.789], [5.23, 3.155, 20.463], [5.316, 0.223, 19.567], [7.265, 4.906, 21.526], [0.072, -0.325, 23.728], [8.785, 8.512, 20.092], [0.827, 1.933, 17.415], [0.066, 3.49, 25.252], [5.317, 9.055, 23.439], [1.904, 5.234, 20.851], [1.899, 9.168, 20.617], [5.221, 5.124, 20.41], [8.863, 0.432, 20.965], [5.753, 1.369, 21.06], [7.102, -0.238, 21.644], [0.07, 6.301, 25.195], [3.57, 1.05, 25.201], [1.819, 3.804, 23.437], [8.406, 5.226, 17.822], [3.269, 6.082, 17.375], [8.821, 9.059, 23.435], [1.821, 1.078, 23.247], [8.822, 6.33, 23.241], [8.819, 2.338, 24.822], [0.07, 8.742, 25.253], [8.938, 3.788, 20.77], [7.066, 3.488, 25.248], [5.315, 1.076, 23.241], [7.07, 1.049, 25.192], [7.94, 6.968, 21.139], [0.254, 7.103, 18.767], [5.319, 6.327, 23.243], [6.594, 9.132, 17.878], [5.317, 2.339, 24.822], [8.818, 3.807, 23.434], [8.824, 1.079, 23.239], [0.068, 4.924, 23.727], [1.821, 6.326, 23.243], [7.069, -0.328, 23.726], [4.481, 7.635, 17.408], [3.569, 3.491, 25.254], [0.891, 4.995, 19.019], [7.068, 4.924, 23.726], [3.569, -0.327, 23.732], [6.221, 6.976, 20.355], [2.186, 4.354, 16.682], [1.242, 7.211, 20.563], [3.688, 5.186, 21.696], [9.097, 9.622, 16.505], [1.822, 9.053, 23.435], [8.82, 7.591, 24.823], [8.931, 5.857, 19.826], [3.568, 6.299, 25.198], [0.069, 1.049, 25.198], [5.316, 3.805, 23.432], [0.252, -0.321, 21.595], [7.069, 8.74, 25.252], [3.148, 0.04, 21.617], [2.266, 3.149, 20.717], [8.474, 2.114, 15.753], [4.477, 9.795, 14.916], [7.009, 4.779, 16.34], [3.78, 5.882, 14.048], [6.269, 4.999, 18.375], [0.682, 3.806, 17.506], [3.524, 5.522, 19.26], [8.745, 0.355, 18.981], [3.478, -0.173, 17.509], [9.074, 3.591, 18.773], [5.626, 9.846, 14.834], [1.809, 0.601, 19.632], [7.396, 1.946, 16.162], [9.876, 4.738, 16.558], [3.349, 6.5, 14.943], [5.973, 4.842, 17.089], [1.615, 1.549, 21.234], [6.32, 1.772, 16.576], [4.668, 9.261, 18.456], [8.381, 9.181, 18.206], [1.546, 7.031, 17.353], [4.817, 4.795, 16.649], [6.783, 9.917, 14.743], [0.064, 4.752, 21.632], [0.693, 9.103, 18.759], [5.248, 1.715, 12.53], [1.306, 9.998, 15.67], [9.661, 0.156, 13.369]]}, "run_times": ["melt and quench of 2 cells with the learned potential PET-MAD, 64 runs (170 atoms): 2,721 to 7,234 s each on 4 vCPUs (AMD EPYC, Intel Xeon).", "r²SCAN relaxation, 125 runs (170 atoms): 143 to 1,451 s each on 16 vCPUs (AMD EPYC, Intel Xeon).", "HSE06 single point, 4 runs (170 atoms): 526 to 774 s each on 16 vCPUs (AMD EPYC, Intel Xeon)."]}